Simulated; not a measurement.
{"formula": "MnTa4C2S4", "space_group": "P2/m", "property": "Bader charges", "method": {"name": "r²SCAN, with Bader's analysis of the density", "program": "our DFT code", "known_error": "In our tests on over 100 crystals, our DFT code's and VASP's mean charges of an element differed by 0.01 e in the median, and by about 0.3 e at most, in perchlorates, where our DFT code's match a calculation with all the electrons."}, "notes": ["Sites are numbered by element in the order of the structure's list, and are given only where an element's atoms differ by 0.05 e or more.", "A Bader charge is not an oxidation state: in a salt it's usually smaller, and in an alloy it also counts how the atoms share the space.", "Our own script averages the atoms' charges, and gives any maximum of the density on a bond between two like atoms of a non-metal or metalloid to those atoms.", "Electrons between the atoms, as in an electride, count as an atom's unless the density has a maximum there.", "The values leave out spin–orbit coupling.", "The remaining notes are on the crystal's structure and ground state.", "r²SCAN can give a metal moments that are too large, or that the real one lacks, and can choose the wrong order."], "structure": {"cell": {"a": 5.766, "b": 3.34, "c": 8.961, "beta": 101.84}, "sites": [["Mn", "1a", 0, 0, 0], ["Ta", "2m", 0.1201, 0, 0.3739], ["Ta", "2n", 0.3678, 0.5, 0.6267], ["C", "1f", 0, 0.5, 0.5], ["C", "1g", 0.5, 0, 0.5], ["S", "2m", 0.2714, 0, 0.8158], ["S", "2n", 0.2342, 0.5, 0.1833]], "relaxed_in": "r²SCAN", "starting_structure": "a calculated one, made by putting other elements into a structure from the Materials Project or the Crystallography Open Database and relaxing it with the learned potential PET-OMat"}, "values": {"mean_charges_e": {"Mn": 1.27, "Ta": 1.83, "C": -2.04, "S": -1.13}, "charges_of_unlike_sites_e": {"S1": -1.09, "S2": -1.17}, "mean_basin_volumes_Å3": {"Mn": 10.9, "Ta": 11.7, "C": 11.8, "S": 21.9}}, "ground_state": {"method": "r²SCAN", "program": "our DFT code", "energy_above_hull_meV_per_atom": 23, "magnetic_order": "antiferromagnetic"}, "run_times": {"this_property": ["Our DFT code, r²SCAN single point with Bader charges (22 atoms, 270 k-points, spin-polarised): 50 s on 16 vCPUs (AMD EPYC)."]}}